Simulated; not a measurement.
{"series": "Core levels after a step on bare W(110): a precursor of Mo dissociates at its bond to Cl", "what_changes": "the rest of the precursor", "about": "These values are gathered from the members' own records, and the series may have further members that aren't given here. A pair of members is compared in the methods that have both. The methods disagree on it if two put it in opposite orders, each by more than any stated margin, and it's otherwise too close to tell if one is within that margin. Signs are counted likewise. A percentage is null where the mean size is within the margin. Agreement between methods doesn't show that they're right.", "quantities": [{"quantity": "Mo 3d5/2 binding energy from the Fermi level, in eV", "methods_and_checks": ["Plane-wave PAW DFT in VASP 6.6.1, as the difference of total energies with and without a core hole, corrected on a surface for the hole's periodic images. Each functional takes the same structure, which r²SCAN+rVV10 in our DFT code relaxed, mostly from a learned potential's proposal. Each element's binding energies are tied to one measured line, so the functionals' agreement on their size shows little, and it's their changes between members that test them. The runs have a frozen core, and on our test molecules r²SCAN's 2p shifts of Al, Si, P and S were on average 6 to 7% larger than all-electron PySCF's, by up to 0.6 eV, and some metals' were off by as large a share or more. A small shift whose initial- and final-state parts nearly cancel can be off by a larger one. A member with unlike atoms of an element gives the sort that its note names. Unless the quantity names an element, that atom can be of another element from one member to the next, as the one that binds comes first. Outside metals each face has its own zero, its vacuum level, so a change of binding energy between faces includes that of their potentials, and spectra wouldn't show it as it stands. Members can differ in their site and coverage, and their own records have the known errors."], "members": [{"member": "MoCl₅", "note": "3d5/2 of Mo in Cl4Mo, bonded to 4 Cl, and to 2 W of the surface; its sort is unchecked against measurements", "r²SCAN": 227.78, "RPBE": 227.78, "PBEsol": 227.79}, {"member": "MoOCl₄", "note": "3d5/2 of Mo in Cl3MoO, bonded to O and 3 Cl, and to 2 W of the surface; its own record has a doubt; its sort is unchecked against measurements", "r²SCAN": 227.92, "RPBE": 227.91, "PBEsol": 227.93}, {"member": "MoO₂Cl₂", "note": "3d5/2 of Mo in ClMoO2, bonded to 2 O and Cl, and to W of the surface; its sort is unchecked against measurements", "r²SCAN": 228.54, "RPBE": 228.45, "PBEsol": 228.44}], "agreement": {"margin": 0.1, "all methods": {"on_each_member's_sign": {"agree": 3, "disagree": 0}, "on_each_pair's_order": {"agree": 3, "disagree": 0}}, "RPBE against r²SCAN": {"on_each_member's_sign": {"agree": 3, "disagree": 0}, "on_each_pair's_order": {"agree": 3, "disagree": 0}, "mean_difference": -0.0333, "mean_absolute_difference_as_percent_of_the_mean_size": 0.0, "mean_absolute_difference_in_changes_between_members_as_percent_of_their_mean_size": 11.8}, "PBEsol against r²SCAN": {"on_each_member's_sign": {"agree": 3, "disagree": 0}, "on_each_pair's_order": {"agree": 3, "disagree": 0}, "mean_difference": -0.0267, "mean_absolute_difference_as_percent_of_the_mean_size": 0.0, "mean_absolute_difference_in_changes_between_members_as_percent_of_their_mean_size": 14.5}}}, {"quantity": "Cl 2p3/2 binding energy from the Fermi level, in eV", "methods_and_checks": ["Plane-wave PAW DFT in VASP 6.6.1, as the difference of total energies with and without a core hole, corrected on a surface for the hole's periodic images. Each functional takes the same structure, which r²SCAN+rVV10 in our DFT code relaxed, mostly from a learned potential's proposal. Each element's binding energies are tied to one measured line, so the functionals' agreement on their size shows little, and it's their changes between members that test them. The runs have a frozen core, and on our test molecules r²SCAN's 2p shifts of Al, Si, P and S were on average 6 to 7% larger than all-electron PySCF's, by up to 0.6 eV, and some metals' were off by as large a share or more. A small shift whose initial- and final-state parts nearly cancel can be off by a larger one. A member with unlike atoms of an element gives the sort that its note names. Unless the quantity names an element, that atom can be of another element from one member to the next, as the one that binds comes first. Outside metals each face has its own zero, its vacuum level, so a change of binding energy between faces includes that of their potentials, and spectra wouldn't show it as it stands. Members can differ in their site and coverage, and their own records have the known errors."], "members": [{"member": "MoCl₅", "note": "2p3/2 of Cl, bonded to 3 W of the surface; its sort is unchecked against measurements", "r²SCAN": 199.51, "RPBE": 199.56, "PBEsol": 199.59}, {"member": "MoOCl₄", "note": "2p3/2 of Cl, bonded to 3 W of the surface; its own record has a doubt; its sort is unchecked against measurements", "r²SCAN": 199.56, "RPBE": 199.6, "PBEsol": 199.63}, {"member": "MoO₂Cl₂", "note": "2p3/2 of Cl, bonded to 3 W of the surface; its sort is unchecked against measurements", "r²SCAN": 199.53, "RPBE": 199.59, "PBEsol": 199.62}], "agreement": {"margin": 0.1, "all methods": {"on_each_member's_sign": {"agree": 3, "disagree": 0}, "on_each_pair's_order": {"agree": 0, "disagree": 0, "too_close_to_tell": 3}}, "RPBE against r²SCAN": {"on_each_member's_sign": {"agree": 3, "disagree": 0}, "on_each_pair's_order": {"agree": 0, "disagree": 0, "too_close_to_tell": 3}, "mean_difference": 0.05, "mean_absolute_difference_as_percent_of_the_mean_size": 0.0, "mean_absolute_difference_in_changes_between_members_as_percent_of_their_mean_size": null}, "PBEsol against r²SCAN": {"on_each_member's_sign": {"agree": 3, "disagree": 0}, "on_each_pair's_order": {"agree": 0, "disagree": 0, "too_close_to_tell": 3}, "mean_difference": 0.08, "mean_absolute_difference_as_percent_of_the_mean_size": 0.0, "mean_absolute_difference_in_changes_between_members_as_percent_of_their_mean_size": null}}}, {"quantity": "shift from the substrate's own line, of a surface atom that the species has changed, in eV", "methods_and_checks": ["Plane-wave PAW DFT in VASP 6.6.1, as the difference of total energies with and without a core hole, corrected on a surface for the hole's periodic images. Each functional takes the same structure, which r²SCAN+rVV10 in our DFT code relaxed, mostly from a learned potential's proposal. Each element's binding energies are tied to one measured line, so the functionals' agreement on their size shows little, and it's their changes between members that test them. The runs have a frozen core, and on our test molecules r²SCAN's 2p shifts of Al, Si, P and S were on average 6 to 7% larger than all-electron PySCF's, by up to 0.6 eV, and some metals' were off by as large a share or more. A small shift whose initial- and final-state parts nearly cancel can be off by a larger one. A member with unlike atoms of an element gives the sort that its note names. Unless the quantity names an element, that atom can be of another element from one member to the next, as the one that binds comes first. Outside metals each face has its own zero, its vacuum level, so a change of binding energy between faces includes that of their potentials, and spectra wouldn't show it as it stands. Members can differ in their site and coverage, and their own records have the known errors."], "members": [{"member": "MoCl₅", "note": "4f7/2 of surface W bonded to 10 W, and to Cl of the species; its sort is unchecked against measurements", "r²SCAN": -0.19, "RPBE": -0.19, "PBEsol": -0.17}, {"member": "MoOCl₄", "note": "4f7/2 of surface W bonded to 10 W, and to O of the species; its own record has a doubt; its sort is unchecked against measurements", "r²SCAN": 0.37, "RPBE": 0.32, "PBEsol": 0.32}, {"member": "MoO₂Cl₂", "note": "4f7/2 of surface W bonded to 10 W, and to O of the species; the mean of 1 at -0.20 and 2 at 0.16 in r²SCAN; its sort is unchecked against measurements", "r²SCAN": 0.04, "RPBE": 0.03, "PBEsol": 0.04}], "agreement": {"margin": 0.1, "all methods": {"on_each_member's_sign": {"agree": 2, "disagree": 0, "too_close_to_tell": 1}, "on_each_pair's_order": {"agree": 3, "disagree": 0}}, "RPBE against r²SCAN": {"on_each_member's_sign": {"agree": 2, "disagree": 0, "too_close_to_tell": 1}, "on_each_pair's_order": {"agree": 3, "disagree": 0}, "mean_difference": -0.02, "mean_absolute_difference_as_percent_of_the_mean_size": 10.0, "mean_absolute_difference_in_changes_between_members_as_percent_of_their_mean_size": 8.9}, "PBEsol against r²SCAN": {"on_each_member's_sign": {"agree": 2, "disagree": 0, "too_close_to_tell": 1}, "on_each_pair's_order": {"agree": 3, "disagree": 0}, "mean_difference": -0.01, "mean_absolute_difference_as_percent_of_the_mean_size": 11.7, "mean_absolute_difference_in_changes_between_members_as_percent_of_their_mean_size": 12.5}}}, {"quantity": "O 1s binding energy from the Fermi level, in eV", "methods_and_checks": ["Plane-wave PAW DFT in VASP 6.6.1, as the difference of total energies with and without a core hole, corrected on a surface for the hole's periodic images. Each functional takes the same structure, which r²SCAN+rVV10 in our DFT code relaxed, mostly from a learned potential's proposal. Each element's binding energies are tied to one measured line, so the functionals' agreement on their size shows little, and it's their changes between members that test them. The runs have a frozen core, and on our test molecules r²SCAN's 2p shifts of Al, Si, P and S were on average 6 to 7% larger than all-electron PySCF's, by up to 0.6 eV, and some metals' were off by as large a share or more. A small shift whose initial- and final-state parts nearly cancel can be off by a larger one. A member with unlike atoms of an element gives the sort that its note names. Unless the quantity names an element, that atom can be of another element from one member to the next, as the one that binds comes first. Outside metals each face has its own zero, its vacuum level, so a change of binding energy between faces includes that of their potentials, and spectra wouldn't show it as it stands. Members can differ in their site and coverage, and their own records have the known errors."], "members": [{"member": "MoOCl₄", "note": "1s of O in Cl3MoO, bonded to Mo, and to W of the surface; its own record has a doubt; its sort is unchecked against measurements", "r²SCAN": 529.9, "RPBE": 529.99, "PBEsol": 530.18}, {"member": "MoO₂Cl₂", "note": "1s of O in ClMoO2, bonded to Mo, and to 2 W of the surface; its sort is unchecked against measurements", "r²SCAN": 530.59, "RPBE": 530.66, "PBEsol": 530.86}], "agreement": {"margin": 0.1, "all methods": {"on_each_member's_sign": {"agree": 2, "disagree": 0}, "on_each_pair's_order": {"agree": 1, "disagree": 0}}, "RPBE against r²SCAN": {"on_each_member's_sign": {"agree": 2, "disagree": 0}, "on_each_pair's_order": {"agree": 1, "disagree": 0}, "mean_difference": 0.08, "mean_absolute_difference_as_percent_of_the_mean_size": 0.0, "mean_absolute_difference_in_changes_between_members_as_percent_of_their_mean_size": 2.9}, "PBEsol against r²SCAN": {"on_each_member's_sign": {"agree": 2, "disagree": 0}, "on_each_pair's_order": {"agree": 1, "disagree": 0}, "mean_difference": 0.275, "mean_absolute_difference_as_percent_of_the_mean_size": 0.1, "mean_absolute_difference_in_changes_between_members_as_percent_of_their_mean_size": 1.4}}}]}